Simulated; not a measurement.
{"formula": "Ag3(SO4)F", "space_group": "P-43m", "property": "elastic stiffness", "method": {"name": "r²SCAN, from the stresses under strains of about 1% with the atoms relaxed, at 0 K", "program": "dft", "known_error": "In our tests of r²SCAN on semiconductors and insulators without moments, the bulk modulus was typically 6% from the measured one (167 crystals), and the shear modulus 4%, mostly too high (57)."}, "notes": ["The constants are the independent ones, in Voigt's notation.", "The first three moduli are a polycrystal's, as Hill's means of Reuss's and Voigt's bounds, and they give the sound speeds and the Debye temperature. The hydrostatic bulk modulus is a single crystal's, in the limit of zero pressure. The minimum conductivity is Cahill's estimate of what vibrations alone would carry in the same solid fully disordered, at high temperature, and isn't the crystal's.", "An elastically stable crystal can still have unstable vibrations.", "The remaining notes are on the crystal's structure and ground state.", "r²SCAN puts Cu's and Ag's filled d levels too high, so such a compound's gap is typically 0.8 to 1.5 eV too narrow, and can close."], "values": {"bulk_modulus_GPa": 73.9, "shear_modulus_GPa": 7.3, "young_modulus_GPa": 21.3, "poisson_ratio": 0.45, "elastically_stable": true, "elastic_constants_GPa": {"C11": 81.0, "C12": 70.4, "C44": 9.1}, "density_g_per_cm3": 5.85, "hydrostatic_bulk_modulus_GPa": 73.9, "bulk_modulus_bounds_GPa": [73.9, 73.9], "shear_modulus_bounds_GPa": [7.1, 7.6], "universal_anisotropy_index": 0.35, "bulk_over_shear_modulus": 10.1, "young_moduli_along_x_y_z_GPa": [15.5, 15.5, 15.5], "linear_compressibilities_along_x_y_z_per_TPa": [4.51, 4.51, 4.51], "longitudinal_sound_speed_km_per_s": 3.78, "transverse_sound_speed_km_per_s": 1.12, "mean_sound_speed_km_per_s": 1.28, "debye_temperature_K": 158, "minimum_lattice_thermal_conductivity_W_per_m_K": 0.58}, "structure": {"cell": {"a": 4.995}, "sites": [["Ag", "3c", 0, 0.5, 0.5], ["S", "1a", 0, 0, 0], ["O", "4e", 0.1717, 0.1717, 0.1717], ["F", "1b", 0.5, 0.5, 0.5]], "relaxed_in": "r²SCAN", "starting_structure": "a calculated one, made by putting other elements into a structure from the Materials Project or the Crystallography Open Database and relaxing it with the learned potential PET-OMat"}, "ground_state": {"method": "r²SCAN", "program": "dft", "energy_above_hull_meV_per_atom": 7, "magnetic_order": "none"}, "run_times": {"this_property": ["r²SCAN relaxation in a fixed cell for the elastic constants, 3 runs (9 atoms, 128 k-points): from 10 s (1 step) to 30 s (5 steps) on 4 vCPUs (AMD EPYC), summing to 67 s."]}}